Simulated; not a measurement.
{"formula": "BaP2TeO8", "space_group": "C2/m", "property": "relaxed structure and formation energy", "method": {"name": "r²SCAN", "program": "dft", "known_error": "On oxides and halides in our tests, it missed measured formation enthalpies by 0.07 eV per atom and volumes by 1% on average. Its competing phases and elements may have used one too. Put on one zero, their energies agreed within 0.13 meV per atom in nine of ten, but about one magnetic run in fifty ended in another state."}, "notes": ["A learned potential took the relaxation's first steps, and DFT finished it. No distortion of lower symmetry was looked for, except any that an order of spins or orbitals brings, so the crystal may be unstable against one.", "The values with spin–orbit coupling rest on a further run, with no atom moved. All the others leave it out.", "The hull is built from a list of measured and predicted phases of these elements, in the same method. Most of those were relaxed by a learned potential and then loosely by DFT, which in a few left the potential's cell as it was.", "A label such as O1 counts that element's sites, in the structure's order.", "Our list of phases has no other structure of this formula, so none was compared.", "The gap in r²SCAN is typically 20 to 30% too narrow, by our tests.", "With spin–orbit coupling a gap in r²SCAN is usually too narrow, so it needn't be nearer the real one than the gap without."], "values": {"formation_energy_eV_per_atom": -2.284, "energy_above_hull_meV_per_atom": 49, "cohesive_energy_eV_per_atom": 5.1, "band_gap_eV": 3.42, "gap_is_direct": false, "least_direct_gap_eV": 3.5, "density_g_per_cm3": 4.21, "volume_Å3_per_atom": 14.96, "magnetic_order": "none", "formation_energy_with_spin_orbit_eV_per_atom": -2.277, "band_gap_with_spin_orbit_eV": 3.3, "least_direct_gap_with_spin_orbit_eV": 3.37, "dimensions_of_bonding": 3, "is_polar": false, "nearest_neighbours_Å": {"P–O": 1.51, "Te–O": 2.11, "Ba–O": 2.78}, "neighbours": {"Ba": "10 O (6 at 2.78 and 4 at 3.22 Å)", "P": "4 O (1 at 1.51, 1 at 1.54 and 2 at 1.56 Å)", "Te": "6 O (2 at 2.11 and 4 at 2.19 Å) [TeO₆ octahedron, angles 80 to 100°]", "O1": "1 P at 1.54 Å and 1 Te at 2.11 Å (P–O–Te 141°)", "O2": "1 P at 1.51 Å and 3 Ba (1 at 2.78 and 2 at 3.22 Å)", "O3": "1 P at 1.56 Å, 1 Te at 2.19 Å (P–O–Te 130°) and 1 Ba at 2.78 Å"}, "lowest_mixture_of_other_formulas": [{"formula": "P2Te2O9", "space_group": "Cc", "share_of_atoms": 0.542, "formation_energy_eV_per_atom": -1.753, "structure_is_from": "the Materials Project"}, {"formula": "Ba2P2O7", "space_group": "Pnma", "share_of_atoms": 0.458, "formation_energy_eV_per_atom": -3.018, "structure_is_from": "the Materials Project"}], "energy_above_that_mixture_meV_per_atom": 49}, "structure": {"cell": {"a": 8.267, "b": 5.357, "c": 8.134, "beta": 94.53}, "sites": [["Ba", "2a", 0, 0, 0], ["P", "4i", 0.3751, 0, 0.7181], ["Te", "2c", 0, 0, 0.5], ["O", "4i", 0.2522, 0, 0.5657], ["O", "4i", 0.3077, 0, 0.8853], ["O", "8j", 0.0164, 0.2635, 0.2957]], "relaxed_in": "r²SCAN", "before_relaxation": {"source": "a calculated one from the Open Quantum Materials Database", "space_group": "C2/m", "cell": {"a": 8.258, "b": 5.353, "c": 7.985, "beta": 94.21}, "sites": [["Ba", "2a", 0, 0, 0], ["P", "4i", 0.3751, 0, 0.7211], ["Te", "2c", 0, 0, 0.5], ["O", "4i", 0.2536, 0, 0.5641], ["O", "4i", 0.3078, 0, 0.8929], ["O", "8j", 0.0146, 0.2636, 0.2932]]}}, "notes_on_the_results": {"notes": ["Through its 10 O, Ba shares edges with 6 Ba, 4 P and 2 Te, and corners with 2 P. Through its 4 O, P shares edges with 2 Ba, and corners with 1 Ba and 3 Te. Through its 6 O, Te shares edges with 2 Ba, and corners with 6 P.", "The formation energy is relative to bcc Ba, black P (measured enthalpies usually start from red P or else from white P, which lies higher), trigonal Te and O₂ molecules.", "No moments survive from a start with parallel spins.", "The band gap is indirect, from a point near k = (0, 0.4, 0.5) to the zone-boundary point k = (0.5, 0.5, −0.5). The least direct gap lies at the zone-boundary point k = (0.5, 0.5, −0.5). Here k is in the reciprocal axes of the conventional cell."]}, "run_times": {"relaxation_and_ground_state": ["The learned potential PET-MAD, first guess at the structure, which DFT may not use (12 atoms): 13 s on 4 vCPUs (Intel Xeon).", "r²SCAN single point, 3 runs (12 atoms): from 8 s (32 k-points) to 22 s (240 k-points) on 4 vCPUs (AMD EPYC), summing to 46 s.", "r²SCAN relaxation (12 atoms, 48 k-points, 6 steps): 15 s on 4 vCPUs (AMD EPYC).", "r²SCAN single point with band energies (12 atoms, 48 k-points, bands at 104 k-points): 10 s on 16 vCPUs (AMD EPYC).", "r²SCAN single point with band energies, 2 runs (12 atoms, 48 k-points): 11 s (bands at 38 k-points) and 11 s (bands at 15 k-points) on 4 vCPUs (AMD EPYC).", "r²SCAN+SOC single point with band energies, 2 runs (12 atoms, 32 k-points): 10 s (bands at 13 k-points) and 10 s (with a search for the band edges over many further k-points) on 16 vCPUs (AMD EPYC).", "Together these used 14 vCPU-minutes."]}}